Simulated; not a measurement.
{"defect": "interstitial Ni", "place": "1.4 Å into the Si from interface 1, the (001) interface of Si₀.₇₅Ge₀.₂₅ under Si", "stack": "Si₀.₇₅Ge₀.₂₅ on Si(001)", "series": ["an interstitial at one place by the interface (at atom Si125) in a stack of Si₀.₇₅Ge₀.₂₅ on Si(001), by its element"], "model": "The clean cell has 240 atoms and is 12.2 × 12.2 Å in the plane. It repeats 17 Å of Si₀.₇₅Ge₀.₂₅ and 16 Å of Si, with no vacuum. The cell is a coherent (001) superlattice of 17 Å of Si₀.₇₅Ge₀.₂₅ and 16 Å of Si, with Si's r²SCAN lattice constant in the plane (a = 5.444 Å). The Si₀.₇₅Ge₀.₂₅ is compressed by 0.9%. The alloy is quasi-random, with nearly its mean composition in each plane, and its band edges are those of a small cell that was chosen to match larger random ones'. It was built from the ideal lattices, and r²SCAN relaxed its atoms and, with the alloy ordered, its period.", "method": "Plane-wave PAW DFT in our DFT code, with waves that fade out about a cutoff of 510 eV and end at 561, the one k-point (¼, ¼, ¼) and 0.01 eV of Gaussian smearing. The meta-GGA r²SCAN and the screened hybrid HSE06 each relaxed all the atoms, at a fixed lattice. The learned potential PET-MAD, which knows no charge, relaxed 64 starts near this site and proposed 14 forms. Rough neutral single points, and then the relaxed states' orbitals, suggested which charges could be stable with the Fermi level between about -0.3 and 1.1 eV on HSE06's scale below. No charge past ±4 was tried, nor past ±2 in a cell that differs from the clean one only by an O atom or an added H. r²SCAN relaxed the likeliest forms, and some that were built by rule, with the charge +1 or 0. In each charge that it held, it also relaxed any new form among the lowest two that another learned potential found from those forms and 32 or more distortions. That search had two rounds, whose starts and forms are counted together, repeats included. The second had more and other distortions, and handed up to twice as many forms to r²SCAN. HSE06 relaxed the lowest of them and further starts, with the charge 0. Each charge's lowest state was then solved again, in every functional, with a free spin and a search for lower electronic states. A charge counts only if it stays at the defect. Its periodic images are removed by this study's own solution of Komsa and Pasquarello's model, with a Gaussian charge and a fitted dipole between layers of calculated permittivity, lined up at the far atoms. As a check, HSE06 relaxed each state again in a cell of twice the area, without that search. A layer's band edges are calculated apart, in the same functional on a k-mesh, and lined up by the potential at its inner atoms. They are the bulk material's, and lack a thin layer's confinement, though a monolayer's are those of the lone sheet. A crystal's have r²SCAN's shift from spin–orbit coupling, which nothing else has, and a glass's lie in the tails of its bands. No energy has vibrations or temperature.", "known_errors": "Against 10 measured levels of dangling bonds at Si and SiC under SiO₂, HSE06 was 0.58 eV off on average (28% of the gap). That failed our check, as it did no better between like cases than predicting no change. On Si its +1/0 levels were on average 0.31 eV too low (28%), and its 0/−1 levels 0.13 eV too high (12%). On SiC those of a C adatom over a second-layer C, which may not be the measured centre, were 2.01 eV too high (62%). Against 46 measured levels of main-group defects in bulk crystals, placed in the middle of such stacks' channels, HSE06 gave a value for 43, and was 0.13 eV off on average (7% of the gap). That missed our marks, but beat predicting no change between like cases. Against 24 measured levels of transition metals placed likewise, HSE06 was 0.18 eV off on average (13% of the gap). That passed our check. Against 7 measured valence offsets of heterojunctions, HSE06 was 0.12 eV off on average (23% of their size). That missed our marks, but beat predicting no change between like cases. HSE06's isotropic hyperfine couplings were a median of 22% from 9 measured ones. That missed our marks, but beat predicting no change between like cases. This stack's HSE06 barrier for holes from Si₀.₇₅Ge₀.₂₅ into Si, as a mean over its interfaces, is 0.04 eV (21%) over the median of 4 laboratories' measurements. A 4×4 k-mesh moved r²SCAN's formation energies of seven defects by up to 0.03 eV (about 1%) in a stack on Si that is 12 Å wide, and a Si vacancy's by 0.18 eV (about 5%) in one of 11 Å. The search for forms had one round unless the method says two, and it can miss a lower one, above all in a glass. After one round, a harder search put some charge over 0.1 eV lower in r²SCAN in 18 of 70 random defects, by 0.55 eV on average (19% of those formation energies) and up to 1.3. After two, a third round did so in 8 of 50 others, by 0.47 eV on average (23% of those formation energies) and up to 1.0. A state with fewer than two unpaired electrons had our DFT code's light search for lower electronic states, and its standard one lowered none of 180 such states. In 139 defects, VASP's r²SCAN levels on the same structures differed by 0.02 eV on average (0.8% of the first layer's HSE06 gap).", "notes": ["Other charges were tried only in r²SCAN, which gave none that HSE06 took up. This cell can't show a shallow level."], "conventions": "Edges, levels and orbitals count from each functional's own valence edge of Si₀.₇₅Ge₀.₂₅, where that layer comes nearest to the defect. A formation energy has the Fermi level there, and exchanges atoms with fcc Ni. A solid element has its r²SCAN structure, a dense k-mesh, and no spin unless it's Cr, Mn, Fe, Co or Ni. A hybrid's energy for a metal is a doubtful zero, as the program often warned there of an unstable state, and its search lowered Co and Ni by 0.1 to 0.3 eV an atom. Atoms keep their numbers in the clean stack. The near atoms' places count from the defect's centre, with z across the layers. Each is at its periodic image nearest that, so a bond may cross the cell's edge. An IAO charge is an atom's charge in our DFT code's intrinsic atomic orbitals.", "band_edges_eV": {"HSE06": {"Si₀.₇₅Ge₀.₂₅": {"valence": 0.0, "conduction": 0.91}, "Si": {"valence": -0.26, "conduction": 0.86}}, "HISS": {"Si₀.₇₅Ge₀.₂₅": {"valence": 0.0, "conduction": 1.17}, "Si": {"valence": -0.28, "conduction": 1.12}}, "TASK": {"Si₀.₇₅Ge₀.₂₅": {"valence": 0.0, "conduction": 0.83}, "Si": {"valence": -0.25, "conduction": 0.75}}, "r²SCAN": {"Si₀.₇₅Ge₀.₂₅": {"valence": 0.0, "conduction": 0.57}, "Si": {"valence": -0.24, "conduction": 0.52}}, "G₀W₀ from HSE06, in the bulk crystal, on HSE06's scale, with no like correction to the defect's levels": {"known_error": "G₀W₀'s edges aren't shown to be better than the hybrids'. It has no vertex terms or vibrations, its gap of Si is 1.41 eV, or 26% over the 1.12 measured at room temperature, and a start from r²SCAN made seven crystals' gaps 6 to 15% narrower.", "Si₀.₇₅Ge₀.₂₅": {"valence": -0.55, "conduction": 0.62}, "Si": {"valence": -0.81, "conduction": 0.6}}}, "lowest held charges as the Fermi level rises through the gap of Si₀.₇₅Ge₀.₂₅": {"HSE06": ["0"], "HISS": ["0"], "TASK": ["0"], "r²SCAN": ["0"]}, "charge_states": [{"charge": "0", "formation_energy_eV": {"HSE06": 0.61, "HISS": 0.76, "r²SCAN": 0.74}, "in_HSE06": {"net_spin_moment_mu_B": 0, "atoms": [{"atom": "Ni241", "bonds_angstrom": {"Si125": 2.295, "Si126": 2.295, "Si141": 2.304, "Si136": 2.331, "Si131": 2.333, "Si116": 2.338}, "iao_charge": 0.25}], "new_bonds_angstrom": {"Si116–Ni241": 2.34, "Si125–Ni241": 2.29, "Si126–Ni241": 2.3, "Si131–Ni241": 2.33, "Si136–Ni241": 2.33, "Si141–Ni241": 2.3}, "largest_move_of_a_host_atom_angstrom": {"within 5 Å": 0.07, "beyond": 0.03}, "included_correction_for_periodic_images_eV": 0.0, "near_atoms_angstrom": {"Ni241": [0.0, 0.0, 0.0], "Si125": [-1.6, -1.45, -0.77], "Si126": [2.15, -0.23, -0.77], "Si141": [-0.34, 1.04, 2.03], "Si136": [1.52, 1.65, 0.61], "Si131": [-2.21, 0.42, 0.63], "Si116": [0.27, -0.83, -2.17], "Si150": [0.88, -2.62, 1.96], "Si140": [-0.95, -3.25, 0.61], "Si133": [2.72, -2.04, 0.61], "Si156": [0.27, -0.81, 3.36], "Ge111": [-0.93, 2.82, -2.11], "Si129": [-2.8, 2.25, -0.72], "Si121": [0.92, 3.48, -0.74], "Si101": [-0.34, 0.99, -3.53], "Si110": [0.86, -2.68, -3.47], "Si146": [3.32, 2.22, 2.0]}}, "change of HSE06's formation energy in a cell of twice the area, eV": 0.0}], "charges_tried_and_not_held": {"r²SCAN": {"+1": "a hole lay in the stack's own filled states, wholly or in part"}}, "agreement_of_the_functionals": {"formation_energies_of_one_sign": "1 of 1"}, "run_times": ["r²SCAN relaxation in our DFT code (240 atoms): 38 s on 16 vCPUs (AMD EPYC).", "search of the defect's forms with the learned potential PET-MAD, 2 runs (241 atoms): 280 to 312 s each on 16 vCPUs (Intel Xeon).", "r²SCAN single point with a search for lower states in our DFT code (240 atoms): 121 s on 16 vCPUs (AMD EPYC).", "r²SCAN rough single points on the proposed forms in our DFT code, 3 runs (241 atoms): 116 to 164 s each on 16 vCPUs (AMD EPYC 9755, Intel Xeon 6975P-C).", "r²SCAN relaxation in our DFT code, 7 runs (241 atoms): 10 to 19 s each on one H100.", "relaxations with a learned potential, and not DFT, 2 runs (241 atoms): 6 to 12 s each on one shared H100.", "r²SCAN single point with a search for lower states in our DFT code (241 atoms): 16 s on one H100.", "HSE06 relaxation in our DFT code, 2 runs (240 to 480 atoms): 15 to 34 s each on one H200.", "HSE06 single point with a search for lower states in our DFT code (240 atoms): 36 s on one H200.", "HSE06 relaxation in our DFT code, 2 runs (241 to 481 atoms): 19 to 38 s each on one H100.", "HSE06 single point with a search for lower states in our DFT code (241 atoms): 47 s on one H100.", "HISS single point with a search for lower states in our DFT code (241 atoms): 72 s on one H100.", "HISS single point with a search for lower states in our DFT code (240 atoms): 59 s on one H200.", "TASK single point with a search for lower states in our DFT code (241 atoms): 21 s on one H100.", "TASK single point with a search for lower states in our DFT code (240 atoms): 140 s on 16 vCPUs (AMD EPYC)."]}